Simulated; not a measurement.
{"fragment": "Al(N(CH3)2)2(acac)", "formula": "AlC9H19N2O2", "abbreviations": {"acac": "acetylacetonate, C5H7O2"}, "face": "CoAl(110)", "about": "Part of a network of reactions for the thermal atomic layer deposition of CoAl on itself. The slab was cut from the crystal at rev-vdW-DF2's lattice (a = 2.839 Å), and is 6.2 Å thick, with its lowest 50% of atoms held and Al and Co outermost. It's the face that NiAl and RhAl have lowest in rev-vdW-DF2, and its surface energy is 5% above that of CoAl's own lowest, (210), at the middle of the film's range of chemical potentials. In rev-vdW-DF2's tests of this slab with Cl, CO and an adatom, a finer k-mesh than the energies' moved an energy of adsorption by up to 0.02 eV (0.8%), a wider cell (where the site was the same) by 0.006 eV (0.3%), and more held layers by 0.04 eV (1.9%), where the percentages are of those energies' mean size. The clean slab has no moment in rev-vdW-DF2, but r²SCAN+rVV10 has a magnetic state that is 41 meV an atom lower, which isn't used.", "method": "Plane-wave PAW DFT. rev-vdW-DF2 made the structures and vibrations, from starts that learned potentials proposed, and r²SCAN+rVV10, optB88-vdW and RPBE are single points on those structures. optB88-vdW is close kin to rev-vdW-DF2, so their agreement shows little, and RPBE has no dispersion, so it binds large fragments too weakly. A star marks what is adsorbed. Each fragment is alone in its cell on a clean face, where a film that grows is crowded and rough. Energies are electronic, with no zero-point energy unless they say so. The slab is Al56Co56, with its lowest 56 atoms held, in a cell of 1.60 nm² by 25 Å, with a dipole correction. Its k-mesh is 2×2 shifted for structures and 2×2 shifted for energies, which are extrapolated from a Gaussian smearing of 0.2 eV. Each energy had a search for lower electronic states. rev-vdW-DF2's also tested for a magnet, and the other methods have spin only where it found one. Free molecules and solids were relaxed in rev-vdW-DF2 too, in cells and meshes of their own, and each method has one cutoff for them and the slab. Atoms count as bonded within 1.22 times the sum of their covalent radii plus 0.1 Å, and hollows of different stacking aren't told apart. Wavenumbers are with the slab held still, so by the reduced mass the stretch of a bond to one of its atoms is too low, by up to about half where that atom is much the lighter.", "search": "The learned potential PET-MAD relaxed 112 starts, which were made by docking it at random sites. It then tried 96 changes to the lowest. Another learned potential relaxed 144 more starts. DFT relaxed 4 of the proposed structures.", "known_errors": ["Against 9 binding energies of H, O and small molecules on Ru, Rh and Ir, derived from measurements, the mean absolute error was 0.33 eV (29% of the mean size) in rev-vdW-DF2, 0.49 (43%) in r²SCAN+rVV10, 0.33 (29%) in optB88-vdW and 0.29 (25%) in RPBE. In rev-vdW-DF2, all of them were too strong. RPBE's error is mostly that of NH₃ and two alkanes, which it binds too weakly or not at all. In rev-vdW-DF2, 7 differences between them of over 0.2 eV (0.61 on average) were 25% off, and 100% had the right sign. So rev-vdW-DF2 missed our pass mark (0.2 eV and 25%, with differences under 50% off and 85% right in sign). Trends between faces are barely tested. No measured case had a halogen, a precursor or a large ligand, or was on Mo or a compound.", "In all 26 whole reactions that were checked against tabulated enthalpies (of metal halides, carbonyls and RuO₄), all four methods put the way from the gaseous precursor to the film too far uphill, by a mean 1.6 to 1.9 eV a molecule (47% to 57% of the mean size). Their spread doesn't show this error, and how it's shared among the steps is unknown.", "A random 75 early fragments were searched again, about three times as hard and from another seed. In rev-vdW-DF2 that found a state over 0.1 eV lower (3% of a mean formation energy) in 6 of them, by at most 0.8 eV. The larger ones among them had had about 50 to 65 starts on PET-MAD, where later ones have 112."], "first_starts_that_became_something_else_on_PET-MAD": {"Al(CH3C(O)CC(CH3)O)(N(CH3)2)2* + H*": 5, "Al(N(CH3)2)(acac)* + N(CH3)2*": 3, "AlO(CH3CCHC(CH3)O)(N(CH3)2)2*": 1, "AlO(CH3CCC(CH3)O)(N(CH3)2)2* + H*": 1}, "adsorption_energy_eV": {"reaction": "Al(N(CH3)2)2(acac)(g) → Al(N(CH3)2)2(acac)*", "rev-vdW-DF2": -2.59, "r²SCAN+rVV10": -2.99, "optB88-vdW": -2.58, "RPBE": 0.32, "range": "3.31 eV, 156% of their mean size (0.41 eV without RPBE)", "signs": "differ, but only by RPBE's"}, "formation_energy_eV": {"reaction": "Al(solid) + 9 CH4(g) + 2 H2O(g) + 2 NH3(g) → Al(N(CH3)2)2(acac)* + 13.5 H2(g)", "rev-vdW-DF2": 4.21, "r²SCAN+rVV10": 4.91, "optB88-vdW": 3.74, "RPBE": 9.19, "range": "5.45 eV, 99% of their mean size (1.17 eV without RPBE)", "signs": "agree"}, "desorption": {"about": "Whole, by detailed balance with an ideal gas, assuming that every collision sticks with no barrier, on 15 sites a nm². It may react sooner. The adsorbate's atoms vibrate harmonically on a rigid slab, with imaginary modes and those under 50 cm⁻¹ raised to that, which understates the entropy of what is loosely bound.", "°C": [200, 300, 400], "rev-vdW-DF2_zero_point_change_on_adsorbing_eV": 0.01, "free_energy_of_adsorption_at_10_Pa_eV": {"rev-vdW-DF2": [-0.8, -0.43, -0.05], "r²SCAN+rVV10": [-1.2, -0.82, -0.45], "optB88-vdW": [-0.8, -0.42, -0.05]}, "log10_rate_constant_per_s": {"rev-vdW-DF2": [-4.8, -0.1, 3.3], "r²SCAN+rVV10": [-9.1, -3.5, 0.3], "optB88-vdW": [-4.8, 0.0, 3.3], "range": [4.3, 3.5, 3.0]}, "unbound_at_this_structure_or_too_weakly_bound_for_a_rate_in": ["RPBE"]}, "in_rev-vdW-DF2": {"bonded": "Al to 1 Al; C to 1 Co (×2); O to 1 Al (×2); C to 1 Al and 1 Co; N to 1 Co", "bonds_to_the_slab_Å": {"Al1–Al(s)": [3.07], "C6–Co(s)": [2.0], "O7–Al(s)": [1.97], "C8–Co(s)": [2.08], "C10–Co(s)": [2.04], "C10–Al(s)": [2.51], "O15–Al(s)": [1.9], "N29–Co(s)": [2.12]}, "own_bonds_Å": {"C2–C6": 1.51, "Al1–O7": 1.8, "C6–O7": 1.46, "C6–C8": 1.45, "C8–C10": 1.49, "C10–C11": 1.52, "Al1–O15": 1.8, "C10–O15": 1.48, "Al1–N20": 1.79, "C16–N20": 1.45, "N20–C21": 1.45, "Al1–N29": 1.9, "C25–N29": 1.49, "N29–C30": 1.49}, "bader_charge_e": -1.43, "bader_charges_e": {"Al1": 2.48, "C2": 0.03, "C6": 0.25, "O7": -1.39, "C8": -0.19, "C10": 0.22, "C11": 0.03, "O15": -1.41, "C16": 0.36, "N20": -1.4, "C21": 0.36, "C25": 0.25, "N29": -1.25, "C30": 0.26}, "work_function_eV": {"clean": 5.01, "with_it": 4.19}, "d_band_centre_of_the_bonded_atoms_when_clean_eV": -0.72, "largest_move_of_a_slab_atom_Å": 0.23, "wavenumbers_cm-1": "57 67 72 88 99 110 129 151 167 188 197 205 208 219 223 255 258 268 279 291 302 313 332 346 346 356 363 370 415 449 462 527 529 549 618 636 654 712 743 755 879 891 932 981 983 990 998 1017 1028 1061 1064 1083 1089 1091 1128 1129 1149 1161 1188 1203 1265 1341 1349 1353 1372 1397 1400 1405 1407 1416 1417 1423 1425 1428 1430 1434 1439 1453 1456 1474 2838 2844 2848 2855 2861 2872 2895 2904 2906 2907 2948 2951 2953 2960 2979 2982 2984 2993 3022", "poses_and_their_eV_above_it_on_the_structures_mesh": [["Al to 1 Al; C to 1 Co (×2); O to 1 Al (×2); C to 1 Al and 1 Co; N to 1 Co", 0.0], ["Al to 1 Al; C to 1 Co (×2); O to 1 Al (×2); C to 1 Al and 1 Co; N to 1 Co", 0.22], ["Al to 1 Al and 2 Co; C to 1 Co (×3); O to 1 Al and 1 Co; O to 1 Al; N to 1 Co", 0.29], ["Al to 1 Al; C to 1 Co (×3); O to 1 Co; O to 1 Al; N to 1 Co", 0.5]], "structure_Å": "Al1 0.00 0.00 2.78; C2 3.39 -1.51 2.69; H3 3.13 -1.34 3.75; H4 4.13 -0.76 2.39; H5 3.85 -2.51 2.61; C6 2.13 -1.41 1.85; O7 1.61 -0.05 1.99; C8 1.25 -2.56 1.83; H9 1.71 -3.45 2.28; C10 -0.24 -2.66 1.80; C11 -0.83 -3.49 2.92; H12 -1.93 -3.55 2.82; H13 -0.58 -3.04 3.90; H14 -0.44 -4.51 2.89; O15 -0.82 -1.30 1.84; C16 1.12 0.20 5.41; H17 1.49 -0.63 6.06; H18 1.96 0.56 4.82; H19 0.81 1.02 6.10; N20 0.03 -0.24 4.56; C21 -1.12 -0.69 5.32; H22 -1.93 -1.02 4.66; H23 -1.52 0.10 5.98; H24 -0.86 -1.55 5.98; C25 -2.09 1.71 2.72; H26 -2.71 0.87 2.40; H27 -2.59 2.65 2.42; H28 -2.02 1.71 3.83; N29 -0.73 1.62 2.12; C30 0.07 2.72 2.74; H31 0.09 2.61 3.84; H32 1.10 2.71 2.35; H33 -0.38 3.70 2.51; Al(s) -0.68 -1.00 -0.04; Co(s) 1.90 -1.97 -0.05; Al(s) 1.77 0.57 0.14; Co(s) -0.46 -3.47 -0.06; Co(s) -0.60 1.49 0.01"}, "run_times": ["a search for a fragment's poses with the learned potential PET-MAD (145 atoms): 1,100 s on 16 vCPUs (AMD EPYC).", "relaxations with a learned potential, and not DFT (145 atoms): 37 s on one shared H100.", "rev-vdW-DF2 relaxation of a slab, 5 runs (112 to 145 atoms): 90 to 1,567 s each on 16 vCPUs (AMD EPYC, Intel Xeon).", "rev-vdW-DF2 single point on a slab, with a search for lower electronic states, 3 runs (112 to 145 atoms): 39 to 2,292 s each on 16 vCPUs (AMD EPYC).", "r²SCAN+rVV10 single point on a slab, with a search for lower electronic states, 2 runs (112 to 145 atoms): 229 to 263 s each on 16 vCPUs (AMD EPYC, Intel Xeon).", "optB88-vdW single point on a slab, with a search for lower electronic states, 2 runs (112 to 145 atoms): 59 to 74 s each on 16 vCPUs (AMD EPYC).", "RPBE single point on a slab, with a search for lower electronic states, 2 runs (112 to 145 atoms): 36 to 37 s each on 16 vCPUs (AMD EPYC).", "rev-vdW-DF2 force constants of an adsorbate by finite differences in the DFT code, 6 runs (145 atoms): 752 to 2,663 s each on 16 vCPUs (AMD EPYC, Intel Xeon)."]}